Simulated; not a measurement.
{"formula": "Cu2Cr3TaS8", "space_group": "Pm", "property": "Bader charges", "method": {"name": "r²SCAN, with Bader's analysis of the density", "program": "our DFT code", "known_error": "In our tests on over 100 crystals, our DFT code's and VASP's mean charges of an element differed by 0.01 e in the median, and by about 0.3 e at most, in perchlorates, where our DFT code's match a calculation with all the electrons."}, "notes": ["Sites are numbered by element in the order of the structure's list, and are given only where an element's atoms differ by 0.05 e or more.", "A Bader charge is not an oxidation state: in a salt it's usually smaller, and in an alloy it also counts how the atoms share the space.", "Our own script averages the atoms' charges, and gives any maximum of the density on a bond between two like atoms of a non-metal or metalloid to those atoms.", "Electrons between the atoms, as in an electride, count as an atom's unless the density has a maximum there.", "The values leave out spin–orbit coupling.", "The remaining notes are on the crystal's structure and ground state.", "Without a U, r²SCAN can turn an insulating sulfide or selenide with moments into a metal, as r²SCAN did GaV₄S₈ in our tests, though most such metals had no gap in HSE06 either.", "r²SCAN can give a metal moments that are too large, or that the real one lacks, and can choose the wrong order."], "caution": "The crystal's structure or ground state is in some doubt; see the notes after the results.", "structure": {"cell": {"a": 5.947, "b": 3.453, "c": 12.438, "beta": 100.42}, "sites": [["Cu", "1a", 0, 0, 0], ["Cu", "1b", 0.37, 0.5, 0.5828], ["Cr", "1a", 0.428, 0, 0.2952], ["Cr", "1a", 0.9519, 0, 0.7825], ["Cr", "1b", 0.4175, 0.5, 0.8015], ["Ta", "1b", 0.8943, 0.5, 0.2916], ["S", "1a", 0.0513, 0, 0.1802], ["S", "1a", 0.309, 0, 0.9102], ["S", "1a", 0.5602, 0, 0.6859], ["S", "1a", 0.7943, 0, 0.4144], ["S", "1b", 0.0601, 0.5, 0.674], ["S", "1b", 0.2993, 0.5, 0.4024], ["S", "1b", 0.5368, 0.5, 0.1762], ["S", "1b", 0.8084, 0.5, 0.8989]], "relaxed_in": "r²SCAN", "starting_structure": "a calculated one from the Alexandria database"}, "values": {"mean_charges_e": {"Cu": 0.59, "Cr": 1.38, "Ta": 2.11, "S": -0.93}, "charges_of_unlike_sites_e": {"S1": -0.99, "S2": -0.91, "S3": -0.93, "S4": -0.93, "S5": -0.91, "S6": -0.95, "S7": -0.89, "S8": -0.92}, "mean_basin_volumes_Å3": {"Cu": 13.6, "Cr": 9.4, "Ta": 12.1, "S": 22.9}}, "ground_state": {"method": "r²SCAN", "program": "our DFT code", "energy_above_hull_meV_per_atom": 82, "magnetic_order": "antiferromagnetic", "kind_of_order_is_decided_in_this_method": false}, "notes_on_the_results": {"notes": ["The remaining notes are on the crystal's structure and ground state.", "The crystal lies 82 meV per atom above another structure of this formula, one from the Materials Project in space group Pmna.", "The magnetic order is undecided, since the lowest states are too close to rank with confidence.", "Against the structure on which the magnetic orders were first compared, the lowest one's relaxation strains the crystal by up to 1.2% and shifts atoms by up to 0.07 Å."]}, "run_times": {"this_property": ["Our DFT code, r²SCAN single point with Bader charges (28 atoms, 176 k-points, spin-polarised): 3.5 min on 16 vCPUs (AMD EPYC)."]}}